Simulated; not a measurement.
{"formula": "Ag2PbCuBr6", "space_group": "P1", "property": "plasma frequency and Fermi velocity", "method": {"name": "r²SCAN+U+rVV10 (U = 3 eV on Cu)", "program": "The DFT code and BoltzTraP2 26.3.1", "known_error": "In our tests on 28 metals, its plasma frequencies missed the measured ones by 13% in the median and were mostly too high, most of all in the magnets Fe and FeSn, at 1.7 and 2.6 times the measured."}, "notes": ["BoltzTraP2 interpolated the bands from 1094 irreducible k-points. The sums over the Fermi surface are at 300 K, without spin–orbit coupling. The plasma frequency is Drude's, unscreened. All electrons are taken to have one mean free path λ, which isn't calculated. Correlations that make electrons heavier are left out.", "These figures depend on the U, and this method can leave a real Mott insulator metallic.", "These are the figures of the magnetic order that is given, and can change much with that order.", "The remaining notes are on the crystal's structure and ground state.", "r²SCAN+U+rVV10 can choose the wrong magnetic order, or give one to a crystal that really has none."], "caution": "The crystal's structure or ground state is in some doubt; see the notes after the results.", "values": {"plasma_frequency_eV": 0.91, "rms_fermi_velocity_1e5_m_per_s": 1.67, "resistivity_times_mean_free_path_1e-16_ohm_m2": 108, "lowest_plasma_frequency_eV": 0.47, "highest_plasma_frequency_eV": 1.11, "resistivity_times_mean_free_path_along_best_axis_1e-16_ohm_m2": 74.3, "resistivity_times_mean_free_path_along_worst_axis_1e-16_ohm_m2": 313, "spin_polarisation_of_current_percent": -69}, "structure": {"cell": {"a": 6.859, "b": 6.914, "c": 7.426, "alpha": 63.64, "beta": 89.77, "gamma": 63.72}, "sites": [["Ag", "1a", 0, 0, 0], ["Ag", "1a", 0.4991, -0.0016, 0.5328], ["Pb", "1a", 0.69, 0.6128, 0.082], ["Cu", "1a", 0.1789, 0.6225, 0.5662], ["Br", "1a", 0.1142, 0.4806, 0.3251], ["Br", "1a", 0.2558, 0.7849, 0.7857], ["Br", "1a", 0.3856, 0.8063, 0.3259], ["Br", "1a", 0.5838, 0.1444, 0.7907], ["Br", "1a", 0.7814, 0.0959, 0.2973], ["Br", "1a", 0.9484, 0.475, 0.7864]], "relaxed_in": "r²SCAN+U+rVV10 (U = 3 eV on Cu)", "starting_structure": "a calculated one from the Alexandria database"}, "ground_state": {"method": "r²SCAN+U+rVV10", "program": "dft", "energy_above_hull_meV_per_atom": 60, "magnetic_order": "ferromagnetic", "kind_of_order_is_decided_in_this_method": false}, "notes_on_the_results": {"notes": ["The plasma frequency is 1.11 eV at 6° from c, 1.03 at 10° from a and 0.47 at 12° from the normal to the ac plane, with a root mean square of 0.91.", "The resistivity times λ is 74.3 × 10⁻¹⁶ Ω m² at 6° from c, 90.9 at 10° from a and 313 at 9° from the normal to the ac plane, with a harmonic mean of 108.", "The mean plasma frequency is 0.36 eV for the majority spin and 0.84 eV for the minority spin, which add in squares. In these sums the two spins have 0.07 and 0.24 states per eV and atom, with root-mean-square velocities of 1.40 and 1.74 × 10⁵ m/s. With one relaxation time, the current's spin polarisation is 69%, in favour of the minority spin.", "The remaining notes are on the crystal's structure and ground state.", "The magnetic order is undecided, since the lowest states are too close to rank with confidence.", "The crystal comes out as a metal with its U, which suits insulators: a U favours moments, and an order of charges or orbitals that would open a gap can be missed."]}, "run_times": {"this_property": ["r²SCAN+U+rVV10 single point with band energies, 6 runs (10 atoms, 392 k-points, spin-polarised): from 55 s (bands at 320 k-points) to 2.7 min (bands at 547 k-points) on 16 vCPUs, summing to 11 min.", "BoltzTraP2, band interpolation and Boltzmann transport, 3 runs (10 atoms, 5 bands): from 3 s (148 irreducible k-points) to 5 s (1,094 irreducible k-points) on 4 vCPUs (Intel Xeon), summing to 11 s.", "Together these used 3.0 vCPU-hours."]}}